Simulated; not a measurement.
{"formula": "CsTl2U3S8", "space_group": "Cm", "property": "electric field gradients and quadrupole couplings", "method": {"name": "r²SCAN+rVV10", "program": "dft", "known_error": "In our tests on 74 crystals, none a known magnet or with a U, 83 quadrupole couplings lay typically 10% from the measured ones, but small ones can be far off, and in four salts with nearly degenerate d orbitals Fe's Mössbauer splittings were mostly 1.6 to 3 times too large."}, "notes": ["The gradients are for atoms at rest. Vzz is the tensor's principal value of largest size. A coupling is the size of eQVzz/h, for the isotope's tabulated quadrupole moment Q (Stone, IAEA, INDC(NDS)-0833, 2021). A site's number counts its element's sites in the structure's order.", "Spin–orbit coupling is left out, which can move the gradients at and beside Tl and U. In our tests it moved some heavy elements' by next to nothing, and Bi's in Bi₂Se₃ by over half.", "We haven't compared a gradient at Tl1 and Tl2 with measurement, so the known error doesn't cover it.", "The gradients are those of the magnetic state, whose order, uneven filling of the orbitals or slight distortion can give a site a gradient or an asymmetry that the structure's symmetry forbids. Where it makes a site's atoms differ, the largest is given. An NQR line leaves out the hyperfine field of that order, which would split it.", "The remaining notes are on the crystal's structure and ground state.", "A partly filled 5f shell has several states in r²SCAN, and a calculation can end in one that is up to 0.1 eV per atom above the lowest, with another gap and another ranking of the magnetic orders. An order of the 5f electrons can distort a crystal far more here than it really does: in our tests it strained a cubic one by 3.5%.", "The ground state's moments on uranium are the spins alone, without the orbital moments that spin–orbit coupling brings. The real moments on uranium, and their order, may be quite different, or they may vanish.", "r²SCAN puts the filled 5f levels of uranium too high and the empty ones too low, so the real gap may be much wider than r²SCAN's.", "The ground state's two gaps alone don't show whether spin–orbit coupling has inverted the bands.", "With spin–orbit coupling a gap in r²SCAN+rVV10 is usually too narrow, unless the bands are inverted, so it needn't be nearer the real one than the gap without.", "r²SCAN+rVV10 can choose the wrong magnetic order, or give one to a crystal that really has none."], "caution": "Some of these results are doubtful; see the notes after them.", "values": {"sites": {"Cs": {"Vzz_1e21_V_per_m2": -9.67, "asymmetry": 0.42, "isotope": "133Cs", "quadrupole_coupling_size_MHz": 0.802, "highest_NQR_line_MHz": 0.169}, "Tl1": {"Vzz_1e21_V_per_m2": -13.0, "asymmetry": 0.21}, "Tl2": {"Vzz_1e21_V_per_m2": 7.92, "asymmetry": 0.23}, "U1": {"Vzz_1e21_V_per_m2": null}, "U2": {"Vzz_1e21_V_per_m2": null}, "S1": {"Vzz_1e21_V_per_m2": 3.2, "asymmetry": 0.52, "Vzz_axis": "at 77° to its shortest bond (to U)", "isotope": "33S", "quadrupole_coupling_size_MHz": 5.36, "highest_NQR_line_MHz": 2.8}, "S2": {"Vzz_1e21_V_per_m2": -0.9, "asymmetry": 0.44, "Vzz_axis": "at 74° to its shortest bond (to U)", "isotope": "33S", "quadrupole_coupling_size_MHz": 1.5, "highest_NQR_line_MHz": 0.775}, "S3": {"Vzz_1e21_V_per_m2": -0.7, "asymmetry": 0.35, "Vzz_axis": "towards a neighbouring U", "isotope": "33S", "quadrupole_coupling_size_MHz": 1.18, "highest_NQR_line_MHz": 0.602}, "S4": {"Vzz_1e21_V_per_m2": 2.09, "asymmetry": 0.06, "Vzz_axis": "along c", "isotope": "33S", "quadrupole_coupling_size_MHz": 3.5, "highest_NQR_line_MHz": 1.75}, "S5": {"Vzz_1e21_V_per_m2": 2.96, "asymmetry": 0.46, "Vzz_axis": "at 70° to its shortest bond (to U)", "isotope": "33S", "quadrupole_coupling_size_MHz": 4.97, "highest_NQR_line_MHz": 2.57}, "S6": {"Vzz_1e21_V_per_m2": 2.58, "asymmetry": 0.43, "Vzz_axis": "at 40° to its shortest bond (to U)", "isotope": "33S", "quadrupole_coupling_size_MHz": 4.34, "highest_NQR_line_MHz": 2.23}}}, "structure": {"cell": {"a": 13.795, "b": 8.178, "c": 10.2, "beta": 128.36}, "sites": [["Cs", "2a", 0, 0, 0], ["Tl", "2a", 0.2897, 0, 0.9618], ["Tl", "2a", 0.6254, 0, 0.1741], ["U", "2a", 0.2829, 0, 0.545], ["U", "4b", 0.0283, 0.2519, 0.5341], ["S", "2a", 0.0225, 0, 0.6937], ["S", "2a", 0.0337, 0, 0.3606], ["S", "2a", 0.5287, 0, 0.7177], ["S", "2a", 0.5378, 0, 0.3761], ["S", "4b", 0.2749, 0.2236, 0.7237], ["S", "4b", 0.2829, 0.22, 0.3557]], "relaxed_in": "r²SCAN+rVV10", "starting_structure": "a calculated one from the Alexandria database"}, "ground_state": {"method": "r²SCAN+rVV10", "program": "dft", "energy_above_hull_meV_per_atom": 68, "magnetic_order": "ferromagnetic", "kind_of_order_is_decided_in_this_method": false}, "notes_on_the_results": {"notes": ["In 10²¹ V/m², Vzz comes out as −14.5 (asymmetry 0.93) at U1 and +17.4 (asymmetry 0.52) at U2. That isn't given as a value, since the f shell may be partly filled, and this calculation can't be relied on for which of its orbitals are filled.", "By Löwdin's projections, S1's p orbital along the axis of Vzz holds 1.47 electrons, and the two across it 1.51 each on average; S5's p orbital along the axis of Vzz holds 1.47 electrons, and the two across it 1.51 each on average; S6's p orbital along the axis of Vzz holds 1.44 electrons, and the two across it 1.54 each on average. These counts move charge from anions to cations, so they compare only between sites with like neighbours, and to about 0.03 electron. In our tests an imbalance of under 0.2 electron followed the gradient poorly.", "Where the asymmetry is near 1, Vzz's sign and axis say little.", "The remaining notes are on the crystal's structure and ground state.", "The crystal's relaxation moved far from the starting structure.", "The crystal's relaxation began in space group R3m with 14 atoms in the primitive cell, and didn't keep that symmetry."]}, "run_times": {"this_property": ["r²SCAN+rVV10 single point with electric field gradients (14 atoms, 100 k-points, spin-polarised): 5.4 min on 16 vCPUs (Intel Xeon).", "r²SCAN+rVV10 single point (14 atoms, 100 k-points, spin-polarised): 8.5 min on 16 vCPUs (Intel Xeon).", "Together these used 3.7 vCPU-hours."]}}